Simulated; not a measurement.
{"formula": "YMo2SbO9", "space_group": "C2/c", "property": "point defect", "of": {"defect": "F on O's site", "site": ["O", "8f", 0.0806, 0.0147, 0.899]}, "method": {"name": "HSE06 supercell at one k-point, with the atoms held where r²SCAN left them after a search in PBEsol, and corrected for its size", "program": "VASP 6.6.1, with our DFT code for the band gap and the permittivities, and pydefect 0.10.1 for the correction"}, "notes": ["VASP then ran HSE06 on three of the defect's structures and on the perfect cell, with the atoms held. Those are the states that were stable in r²SCAN or might become so, and the hybrid hasn't tested any other charge. The valence-band top is the perfect cell's highest level, moved by r²SCAN's step from its k-point to the true top, and the gap of 4.2 eV is HSE06's by our DFT code. These values leave out spin–orbit coupling, which hardly changes the ground state's gap.", "Only the nearest neighbours are listed, so longer bonds may be left out.", "The remaining notes are on the crystal's structure and ground state.", "In a wide-gap oxide of Ti, V, Nb, Ta, Mo or W, the gap in r²SCAN is typically 0 to 15% below the measured edge of absorption, by our tests."], "caution": "Some of these results are doubtful; see the notes after them.", "structure": {"cell": {"a": 12.914, "b": 14.119, "c": 10.712, "beta": 123.86}, "sites": [["Y", "4e", 0, 0.1258, 0.25], ["Y", "4e", 0, 0.6714, 0.25], ["Mo", "8f", 0.1533, 0.1067, 0.0267], ["Mo", "8f", 0.2464, 0.1879, 0.6957], ["Sb", "8f", 0.135, 0.4822, 0.5343], ["O", "8f", 0.0182, 0.4416, 0.6011], ["O", "8f", 0.0806, 0.0147, 0.899], ["O", "8f", 0.0831, 0.2141, 0.9341], ["O", "8f", 0.1176, 0.263, 0.2729], ["O", "8f", 0.1343, 0.0883, 0.176], ["O", "8f", 0.1402, 0.1648, 0.5046], ["O", "8f", 0.1791, 0.269, 0.7549], ["O", "8f", 0.1876, 0.4085, 0.9231], ["O", "8f", 0.2133, 0.4232, 0.2013]], "relaxed_in": "r²SCAN", "starting_structure": "a calculated one from the Materials Project"}, "values": {"host_band_gap_eV": 4.23, "stable_charges": [1, 0, -1], "transition_levels": [{"charges": "+1/0", "above_valence_band_eV": 2.59, "below_conduction_band_eV": 1.64}, {"charges": "0/-1", "above_valence_band_eV": 3.94, "below_conduction_band_eV": 0.29}]}, "ground_state": {"method": "r²SCAN", "program": "our DFT code", "energy_above_hull_meV_per_atom": 0, "magnetic_order": "none"}, "notes_on_the_results": {"notes": ["Charges from +1 to −1 were calculated, in a supercell of 52 atoms whose images lie 9.6 Å apart. There, at one mean-value k-point, away from Γ, VASP relaxed twelve defect structures with PBEsol, and then, with r²SCAN, the best at each charge that the defect held. A relaxation stops, often at its first step in the second functional, once it is predicted to gain under 4 meV more in the first or 8 meV in the second, and that gain is counted. One that runs out of steps may have up to 50 meV left. The size correction (after Kumagai and Oba) uses a static permittivity of 9.2 to 13.6 by axis. Of three sites it is on the one that is lowest at a charge of +1, by 0.18 and 0.35 eV in PBEsol. Its other charges were started only there, and on another site its levels may differ. Of the nine sites that O has, only three were calculated.", "As the Fermi level rises through the gap, the defect's charge goes from +1 to 0, then −1. (+1/0) lies 2.59 eV above the valence-band top and 1.64 eV below the conduction-band bottom. (0/−1) lies 3.94 eV above the valence-band top and 0.29 eV below the conduction-band bottom.", "Counting from the valence-band top, the study from r²SCAN's energies, in the same gap, has (+1/0) at 2.67 eV; (0/−1) at 3.72 eV.", "At a charge of +1, it has 1 Mo at 1.89 Å, where O had 1 Mo at 1.73 Å and 1 Y at 2.39 Å (of which 1 Y is now 2.67 Å away). At a charge of 0, with one unpaired electron and 86% of the atoms' spin on one Mo, it has 1 Mo at 1.98 Å and 1 Y at 2.54 Å, where O had 1 Mo at 1.73 Å and 1 Y at 2.39 Å. At a charge of −1, it has 1 Mo at 1.96 Å, where O had 1 Mo at 1.73 Å and 1 Y at 2.39 Å (of which 1 Y is now 3.52 Å away), and lies 0.9 Å off the site, and one Mo atom has moved 0.9 Å away from the defect's site.", "In the study in r²SCAN, the last electron at a charge of −1 is bound hardly more deeply, if at all, than one that traps itself in the perfect crystal, which gains 0.73 eV with its self-interaction avoided. So it may belong or pass to the host, and that charge may not be stable. In such a compound of Mo, HSE06's gap may be too wide as well as too narrow, and the levels' depths err with it."], "on_the_method": {"known_error": "Twenty donors' levels were 0.13 eV from measured ones on average, but the eight deeper than 0.1 eV were 0.3 off and the worst 1.2."}}, "run_times": {"this_property": ["Our DFT code, r²SCAN single point (52 atoms, 18 k-points): 14 s on 16 vCPUs (AMD EPYC).", "Our DFT code, HSE06 single point with band energies (52 atoms, 8 k-points, bands at 2 k-points): 4.5 min on 32 vCPUs (AMD EPYC).", "Our DFT code, r²SCAN single point with band energies (52 atoms, 3×3×3 k-mesh, bands at 4 k-points): 19 s on 16 vCPUs (AMD EPYC).", "Our DFT code, r²SCAN DFPT Γ-point phonons, permittivity and Born charges with their ground state (52 atoms, 18 k-points, further k-points of its own for the field's response): 5.3 min on 16 vCPUs (AMD EPYC).", "pydefect, finite-size charge corrections, 13 runs: 2 s each on 4 vCPUs (Intel Xeon), summing to 26 s.", "Its runs, timed or not, include those on the perfect crystal, and the semilocal search for the defect's structures."]}}